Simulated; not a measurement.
{"formula": "Ce5PrN6", "space_group": "C2/m", "property": "magnetic ground state among collinear orders", "method": {"name": "r²SCAN", "program": "our DFT code", "known_error": "On compounds of Ce, Yb and the actinides in our tests, it told rightly whether a magnet has a net moment or is an antiferromagnet in 29 of 41, and gave moments to 30 of 43 that have no magnetic order. Its competing phases and elements may have used any of our builds. Put on one zero, their energies agreed within 0.13 meV per atom in nine of ten, but about one magnetic run in fifty ended in another state."}, "notes": ["The moments are spins alone, and a site's is that within a sphere whose radius is about 0.4 of its atom's shortest bond.", "A label such as Ce1 counts that element's sites, in the structure's order.", "The polarisation is averaged over about 0.1 eV.", "Pr is calculated as trivalent, with its 4f electrons held in the core, so their moment and levels are left out. Its PAW file is pslibrary's, regenerated with an added f projector that was set by agreement with VASP.", "r²SCAN leaves the 4f electron of trivalent Ce at the Fermi level, which can make an insulator a metal. A partly filled 4f shell has several states in r²SCAN, and a calculation can end in one that is up to 0.1 eV per atom above the lowest.", "r²SCAN can give a metal moments that are too large, or that the real one lacks, and can choose the wrong order.", "The moment on Ce is the spin alone, without the orbital moment, which opposes the spin and is usually larger."], "caution": "Some of these results are doubtful; see the notes after them.", "values": {"magnetic_order_without_the_4f_moments_of_Pr": "ferromagnetic", "kind_of_order_is_decided_in_this_method": false, "net_moment_without_the_4f_moments_of_Pr_μB_per_formula_unit": 3.24, "magnetisation_without_the_4f_moments_of_Pr_T": 0.19, "site_moments_without_the_4f_moments_of_Pr_μB": {"Ce1": 0.54, "Ce2": 0.54, "Ce3": 0.59, "N1": -0.05, "N2": -0.04}, "spin_polarisation_at_fermi_level_percent_without_the_4f_moments_of_Pr": 69, "list_of_orders": [{"order": "parallel spins", "energy_meV_per_magnetic_atom": 0}, {"order": "spins opposed in none of the Ce1–Ce2 pairs at 3.60 Å, none of the Ce3–Ce3 pairs at 3.60 Å, half of the Ce2–Ce3 pairs at 3.60 Å, half of the Ce1–Ce3 pairs at 5.10 Å and half of the Ce2–Ce3 pairs at 5.10 Å", "energy_meV_per_magnetic_atom": 0.8}, {"order": "spins opposed in 1/3 of the Ce1–Ce2 pairs at 3.60 Å, 1/3 of the Ce3–Ce3 pairs at 3.60 Å, 1/4 of the Ce2–Ce3 pairs at 3.60 Å, half of the Ce1–Ce3 pairs at 5.10 Å and half of the Ce2–Ce3 pairs at 5.10 Å", "energy_meV_per_magnetic_atom": 1.3}, {"order": "spins opposed in 2/3 of the Ce1–Ce2 pairs at 3.60 Å, 2/3 of the Ce3–Ce3 pairs at 3.60 Å, 1/4 of the Ce2–Ce3 pairs at 3.60 Å, all of the Ce1–Ce3 pairs at 5.10 Å and all of the Ce2–Ce3 pairs at 5.10 Å", "energy_meV_per_magnetic_atom": 7.3}]}, "structure": {"cell": {"a": 6.244, "b": 10.811, "c": 6.244, "beta": 109.49}, "sites": [["Ce", "2a", 0, 0, 0], ["Ce", "4g", 0, 0.3332, 0], ["Ce", "4h", 0, 0.1666, 0.5], ["Pr", "2d", 0, 0.5, 0.5], ["N", "4i", 0.2424, 0, 0.7551], ["N", "8j", 0.2435, 0.1712, 0.2443]], "relaxed_in": "r²SCAN", "starting_structure": "a calculated one from the Alexandria database"}, "ground_state": {"method": "r²SCAN", "program": "our DFT code", "energy_above_hull_meV_per_atom": 2}, "notes_on_the_results": {"notes": ["By their coarse meshes of k-points, the list's energies can be several meV off.", "The magnetic order is undecided, since the lowest states are too close to rank with confidence. One of them has opposed spins and no net moment, and the values are for another. The pairs that N bridges at over 140° are Ce–N–Ce at 5.10 Å (177°).", "No state is clearly lower than this one, of those found from 28 collinear starts. The list's distances and energies, per Ce, are from rougher runs with fewer k-points, on the structure relaxed from parallel spins. With the two compared states relaxed and with the full k-points, the best other state lies 0.1 meV per Ce lower. That is so slight that parallel spins are shown by convention. The list leaves out further states, from +4.8 up."]}}